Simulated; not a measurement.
{"formula": "FeRu5", "space_group": "Amm2", "property": "electric field gradients and quadrupole couplings", "method": {"name": "r²SCAN", "program": "dft", "known_error": "In our tests on 74 crystals, none a known magnet or with a U, 83 quadrupole couplings lay typically 10% from the measured ones, but small ones can be far off, and in four salts with nearly degenerate d orbitals Fe's Mössbauer splittings were mostly 1.6 to 3 times too large."}, "notes": ["The gradients are those of the magnetic state, whose order, uneven filling of the orbitals or slight distortion can give a site a gradient or an asymmetry that the structure's symmetry forbids. An NQR line leaves out the hyperfine field of that order, which would split it.", "The remaining notes are on the crystal's structure and ground state.", "r²SCAN puts the magnetic metals Cr, Fe and Co too low in energy beside many of their compounds, so one that has been made can seem unstable, most of all where that element is among its competing phases.", "r²SCAN can give a metal moments that are too large, or that the real one lacks, and can choose the wrong order."], "caution": "Some of these results are doubtful; see the notes after them.", "values": {"sites": null}, "structure": {"cell": {"a": 4.244, "b": 2.705, "c": 13.862}, "sites": [["Fe", "2a", 0, 0, 0], ["Ru", "2a", 0, 0, 0.3355], ["Ru", "2a", 0, 0, 0.6671], ["Ru", "2b", 0.5, 0, 0.1117], ["Ru", "2b", 0.5, 0, 0.448], ["Ru", "2b", 0.5, 0, 0.78]], "relaxed_in": "r²SCAN", "starting_structure": "a calculated one from the Alexandria database"}, "ground_state": {"method": "r²SCAN", "program": "dft", "energy_above_hull_meV_per_atom": 52, "magnetic_order": "antiferromagnetic"}, "notes_on_the_results": {"notes": ["The gradients are for atoms at rest. Vzz is the tensor's principal value of largest size, in 10²¹ V/m², and η its asymmetry. C_Q is the size of eQVzz/h, for ¹⁰¹Ru, which has spin 5/2 and Q = +460 mb (Stone, IAEA, INDC(NDS)-0833, 2021). A site's number counts its element's sites in the structure's order. None is given as a value, since a gradient at Ru didn't settle.", "At Ru1, Vzz = −1.90 along a and η = 0.86, so ¹⁰¹Ru has C_Q = 21.2 MHz and its highest NQR line at 5.73 MHz. A coarser mesh of k-points changes it by 8%.", "At Ru2, Vzz = −1.97 along a and η = 0.81, so ¹⁰¹Ru has C_Q = 21.9 MHz and its highest NQR line at 5.98 MHz. A coarser mesh of k-points changes it by 7%.", "The gradient at Ru3 didn't settle, since its Vzz of about +0.74 changes by 0.23 on a coarser mesh of k-points.", "At Ru4, Vzz = −0.97 along b (towards a neighbouring Ru) and η = 0.80, so ¹⁰¹Ru has C_Q = 10.8 MHz and its highest NQR line at 2.96 MHz. A coarser mesh of k-points changes it by 11%.", "The gradient at Ru5 didn't settle, since its Vzz of about +0.69 changes by 0.19 on a coarser mesh of k-points.", "By Löwdin's projections, Ru1's d orbitals hold 7.21 electrons, and dxy + dx²−y² − (dxz + dyz)/2 − dz² is +0.05, with z along the axis of Vzz; Ru2's d orbitals hold 7.22 electrons, and dxy + dx²−y² − (dxz + dyz)/2 − dz² is +0.06, with z along the axis of Vzz; Ru4's d orbitals hold 7.28 electrons, and dxy + dx²−y² − (dxz + dyz)/2 − dz² is −0.01, with z along the axis of Vzz. These counts move charge from anions to cations, so they compare only between sites with like neighbours, and to about 0.03 electron. A positive imbalance makes Vzz more positive, but uneven p orbitals, which aren't counted, often outweigh it.", "Vzz at other sites: Fe +2.37.", "At another element's site that isn't called unsure, a coarser mesh of k-points may change the gradient by up to a quarter, or by 0.04 × 10²¹ V/m² where it is small."]}, "run_times": {"this_property": ["r²SCAN single point with electric field gradients, 2 runs (12 atoms, spin-polarised): 63 s (540 k-points) and 2.0 min (1,188 k-points) on 16 vCPUs (AMD EPYC).", "r²SCAN single point (12 atoms, 540 k-points, spin-polarised): 78 s on 16 vCPUs (AMD EPYC).", "Together these used 69 vCPU-minutes."]}}